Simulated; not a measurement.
{"material": "amorphous SiO₂/largely crystalline HfO₂ with an oxide layer of 50% B and 50% Ra", "family": "dipole layers between amorphous silica and largely crystalline hafnia", "design": {"dopant": "Ra", "codopant": "B", "share": 50}, "added_cations_1e14_per_cm2": {"B": 3.63, "Ra": 3.63}, "method": "Learned potentials made this structure. NEP89 quenched the two films, and PET-MAD relaxed them, and then, with every mass set to 25 u, melted the middle of the stack at 5000 K, held it at 3200 K for 4.5 ps, cooled it to 1400 K in 9 ps and then to 100 K, and relaxed it. r²SCAN at 500 eV (PAW, Γ point, dipole correction) then relaxed it for up to 12 steps, towards 0.12 eV/Å. Atoms tagged 0 stayed where the potentials put them, and those tagged 2 moved as one body. The undoped stacks' and crystalline oxides' values were calculated beforehand in the DFT code, with the same PAW files. A threshold shift is the vacuum step of a blank, which is the same stack with a layer of HfO₂, less this stack's.", "check_against_measurements": "This method missed its check: for six elements, differences between mean shifts were 0.32 V off, where 0.25 was allowed and predicting no change gives 0.44. That supports a large change's direction, and not its size. The other quantities are unchecked. No measured shift was compared for B. No measured shift was compared for Ra.", "limits": "There is no silicon channel, gate metal or fixed charge, and the layer was put at the interface by hand. The potentials have no explicit long-range electrostatics. PET-MAD's energies favour large dipoles more than r²SCAN's do, so it probably exaggerates differences between layers. The slab's free faces can set its gap. The melt's height is fixed by an assumed volume for each oxide, which the added thickness mostly repeats.", "note": "This is one small glass. Its step scatters from glass to glass by 0.6 to 1.2 V, depending on the layer, so only the mean of many is a prediction. A state's shares are as the DFT code divides it among the atoms, and another division would give other shares.", "zero_of_the_shifts": "The blank only adds HfO₂ to HfO₂, which should shift nothing, yet its vacuum step lies 0.26 ± 0.05 V from that of the stack with no layer, for an unknown cause. So the zero of these shifts is unsure by about that much, and those from the blank were mostly more negative than the measured ones.", "threshold_shift_of_all_cells_V": {"mean": -0.933, "standard_error": 0.08, "cells": 128, "mean_from_the_stack_with_no_layer": -0.669}, "r2SCAN": {"vacuum_step_hafnia_less_silica_eV": -1.47, "slab_gap_eV": 3.783, "highest_filled_state_shares": {"Si": 0.0, "O": 0.93, "Hf": 0.04, "B": 0.01, "Ra": 0.02}, "lowest_empty_state_shares": {"Si": 0.0, "O": 0.42, "Hf": 0.56, "B": 0.0, "Ra": 0.02}, "threshold_shift_V": -0.613, "largest_force_left_eV_per_angstrom": 0.047, "dopants": {"B": {"effective_coordination_number": 3.19, "oxygen_bond_angstrom": 1.391, "share_of_its_oxygens_on_Si": 0.42, "share_of_its_oxygens_on_Hf": 0.5}, "Ra": {"effective_coordination_number": 5.5, "oxygen_bond_angstrom": 2.747, "share_of_its_oxygens_on_Si": 0.32, "share_of_its_oxygens_on_Hf": 0.77}}, "Si_O_Si_bridges": 42, "oxygens_on_one_Si": 12, "O_O_bonds": 0}, "structure_from_the_learned_potentials": {"cell_angstrom": [10.5, 10.5, 29.0], "elements": "Si Si Si O O Si O Si O O O O O Si O Si O Si O O O Si O O Si O O O O O Si Si Si O Si Si O Si O O O O Si O Si O O O O O Si Si O O O Si Si O O O Si O O Si O O O O O O O O Hf O O O Hf O O O O O O O O O O O Hf Hf O O O O Hf O Hf Hf Hf Hf Hf O O O O Hf O Hf O Hf Hf O O O O Hf O O Hf O Hf Hf Hf O O Hf Hf O Hf Hf O O O O Hf O O O O O O O O O O O O B O B O O B Ra O B Ra Ra Ra O O O", "tags": "100000100111101010100010000011111100110000011010001111111110111101101000122212212212222111111221112121211212122211211122211221112212212111221221111111111111111111", "positions_angstrom": [[4.329, 6.621, 11.717], [4.351, 6.326, 8.693], [2.448, 8.462, 7.844], [2.838, 4.144, 6.004], [7.627, 9.33, 5.146], [5.653, 1.527, 7.593], [5.047, 0.884, 8.913], [7.677, 0.293, 5.84], [6.146, 0.677, 6.274], [10.184, 4.574, 12.387], [6.576, 8.761, 12.816], [3.806, 6.3, 10.216], [5.936, 6.554, 11.495], [7.079, 5.138, 5.946], [5.301, 9.238, 10.248], [1.261, 4.443, 6.254], [1.854, 4.397, 10.752], [0.442, 7.311, 6.194], [0.922, 2.358, 12.13], [1.574, 8.473, 6.46], [0.241, 3.421, 5.452], [9.214, 2.897, 5.769], [8.316, 7.181, 12.341], [8.537, 1.519, 5.11], [8.112, 7.9, 5.776], [5.745, 7.101, 8.534], [7.882, 7.853, 7.397], [10.353, 6.924, 7.645], [8.821, 2.355, 11.819], [10.334, 0.24, 11.33], [0.105, 7.425, 9.165], [10.215, 1.912, 11.08], [7.481, 6.242, 11.314], [0.122, 5.961, 9.883], [7.291, 6.694, 8.386], [4.309, 4.074, 6.682], [7.721, 9.967, 10.939], [9.218, 10.042, 10.361], [3.362, 9.729, 8.192], [4.557, 2.524, 6.995], [8.149, 4.062, 5.385], [8.451, 0.153, 7.258], [8.473, 1.536, 8.127], [9.615, 8.602, 9.765], [4.164, 10.225, 9.56], [7.405, 5.312, 7.538], [1.497, 8.258, 9.153], [3.285, 7.091, 7.758], [7.002, 2.208, 8.196], [9.685, 7.836, 5.342], [6.236, 9.704, 11.517], [8.735, 3.827, 12.526], [10.404, 3.084, 9.877], [3.995, 5.682, 12.963], [8.229, 3.666, 14.017], [5.641, 7.506, 16.922], [3.781, 0.632, 12.332], [9.152, 0.961, 9.48], [1.897, 4.393, 13.605], [4.376, 4.826, 8.117], [1.221, 3.971, 12.204], [7.656, 4.68, 11.643], [3.564, 2.013, 13.038], [0.731, 4.462, 9.51], [0.984, 4.418, 7.873], [3.256, 0.301, 10.784], [5.446, 0.453, 12.181], [9.368, 2.627, 7.367], [7.972, 6.541, 9.814], [7.318, 6.586, 5.212], [1.026, 5.926, 5.616], [5.529, 4.662, 5.757], [1.416, 9.89, 19.758], [3.877, 6.348, 22.068], [6.364, 1.102, 23.827], [3.877, 9.847, 22.07], [6.401, 2.999, 19.619], [6.407, 6.348, 21.87], [1.16, 6.344, 21.891], [5.325, 4.668, 20.211], [6.364, 4.599, 23.824], [3.565, 1.094, 23.888], [5.649, 1.064, 19.944], [8.804, 8.096, 23.89], [1.119, 4.594, 23.847], [6.364, 8.104, 23.82], [9.134, 2.841, 22.076], [3.174, 9.974, 13.372], [6.454, 9.665, 19.738], [3.752, 7.989, 18.724], [2.899, 3.389, 18.614], [0.296, 4.613, 20.075], [5.597, 8.913, 17.831], [6.406, 9.855, 21.866], [2.416, 6.345, 23.471], [0.09, 9.727, 18.23], [1.284, 6.496, 19.793], [9.34, 4.292, 18.607], [10.252, 1.093, 22.37], [9.465, 1.007, 18.123], [7.657, 9.846, 23.455], [2.425, 8.174, 20.23], [1.161, 9.846, 21.89], [4.055, 7.204, 16.693], [5.432, 3.316, 17.902], [2.416, 2.844, 23.47], [3.1, 6.09, 19.032], [10.249, 4.593, 22.373], [7.688, 8.069, 20.033], [7.657, 6.346, 23.457], [2.416, 9.845, 23.471], [9.134, 9.844, 22.074], [10.439, 8.057, 20.244], [2.707, 9.51, 18.059], [6.409, 2.844, 21.868], [1.492, 2.652, 19.778], [4.221, 4.646, 15.644], [8.109, 2.591, 18.413], [7.657, 2.842, 23.456], [3.564, 8.095, 23.887], [4.995, 4.598, 22.351], [3.985, 4.807, 17.663], [6.88, 6.159, 19.852], [1.161, 2.839, 21.888], [3.88, 2.846, 22.072], [9.18, 8.188, 18.607], [2.729, 5.825, 14.802], [6.607, 7.61, 15.652], [4.994, 8.099, 22.349], [4.997, 1.097, 22.35], [2.824, 7.818, 14.24], [1.12, 8.097, 23.848], [8.803, 4.592, 23.888], [8.614, 6.226, 18.685], [10.25, 8.095, 22.373], [7.854, 4.406, 20.104], [10.498, 1.046, 20.19], [9.746, 0.861, 16.244], [1.121, 1.097, 23.848], [8.807, 1.092, 23.889], [0.233, 2.688, 18.202], [9.134, 6.345, 22.078], [3.563, 4.597, 23.886], [5.131, 8.128, 20.223], [8.394, 8.39, 14.322], [8.713, 8.236, 16.625], [5.881, 6.296, 18.024], [0.747, 5.889, 16.727], [0.834, 6.537, 15.439], [3.28, 8.601, 13.25], [3.824, 8.122, 12.09], [2.597, 1.006, 19.78], [7.733, 8.119, 13.142], [0.699, 9.123, 15.502], [10.104, 4.976, 16.889], [7.916, 8.086, 15.574], [0.006, 3.047, 15.207], [3.95, 1.215, 17.367], [5.462, 3.566, 13.563], [0.634, 6.902, 17.908], [2.044, 5.118, 16.722], [8.042, 10.128, 18.646]]}, "structure_after_r2SCAN": {"cell_angstrom": [10.5, 10.5, 29.0], "elements": "Si Si Si O O Si O Si O O O O O Si O Si O Si O O O Si O O Si O O O O O Si Si Si O Si Si O Si O O O O Si O Si O O O O O Si Si O O O Si Si O O O Si O O Si O O O O O O O O Hf O O O Hf O O O O O O O O O O O Hf Hf O O O O Hf O Hf Hf Hf Hf Hf O O O O Hf O Hf O Hf Hf O O O O Hf O O Hf O Hf Hf Hf O O Hf Hf O Hf Hf O O O O Hf O O O O O O O O O O O O B O B O O B Ra O B Ra Ra Ra O O O", "tags": "100000100111101010100010000011111100110000011010001111111110111101101000122212212212222111111221112121211212122211211122211221112212212111221221111111111111111111", "positions_angstrom": [[4.4, 6.563, 11.713], [4.351, 6.326, 8.693], [2.448, 8.462, 7.844], [2.838, 4.144, 6.004], [7.627, 9.33, 5.146], [5.653, 1.527, 7.593], [5.039, 0.9, 8.91], [7.677, 0.293, 5.84], [6.146, 0.677, 6.274], [10.285, 4.557, 12.342], [6.548, 8.661, 12.766], [3.816, 6.281, 10.216], [5.988, 6.468, 11.398], [7.079, 5.138, 5.946], [5.361, 9.245, 10.191], [1.261, 4.443, 6.254], [1.909, 4.374, 10.699], [0.442, 7.311, 6.194], [1.021, 2.34, 12.109], [1.574, 8.473, 6.46], [0.241, 3.421, 5.452], [9.214, 2.897, 5.769], [8.344, 7.146, 12.282], [8.537, 1.519, 5.11], [8.112, 7.9, 5.776], [5.745, 7.101, 8.534], [7.882, 7.853, 7.397], [10.353, 6.924, 7.645], [8.921, 2.338, 11.844], [10.408, 0.246, 11.245], [0.11, 7.413, 9.17], [10.299, 1.917, 11.091], [7.533, 6.165, 11.277], [0.151, 5.949, 9.881], [7.291, 6.694, 8.386], [4.309, 4.074, 6.682], [7.774, 9.938, 11.014], [9.233, 10.046, 10.352], [3.362, 9.729, 8.192], [4.557, 2.524, 6.995], [8.149, 4.062, 5.385], [8.451, 0.153, 7.258], [8.473, 1.536, 8.127], [9.619, 8.594, 9.761], [4.187, 10.215, 9.55], [7.405, 5.312, 7.538], [1.498, 8.25, 9.148], [3.285, 7.091, 7.758], [7.002, 2.208, 8.196], [9.685, 7.836, 5.342], [6.255, 9.663, 11.504], [8.849, 3.814, 12.564], [10.458, 3.04, 9.848], [4.128, 5.649, 12.984], [8.39, 3.639, 14.057], [5.599, 7.18, 16.73], [3.8, 0.575, 12.338], [9.096, 0.94, 9.471], [2.016, 4.348, 13.55], [4.376, 4.826, 8.117], [1.321, 3.958, 12.175], [7.74, 4.628, 11.668], [3.593, 1.952, 13.04], [0.754, 4.445, 9.508], [0.984, 4.418, 7.873], [3.283, 0.262, 10.781], [5.467, 0.392, 12.195], [9.368, 2.627, 7.367], [8.024, 6.486, 9.777], [7.318, 6.586, 5.212], [1.026, 5.926, 5.616], [5.529, 4.662, 5.757], [1.434, 9.47, 19.596], [3.902, 5.927, 21.928], [6.39, 0.681, 23.688], [3.902, 9.427, 21.93], [6.428, 2.593, 19.485], [6.432, 5.928, 21.731], [1.185, 5.923, 21.752], [5.302, 4.26, 20.069], [6.389, 4.179, 23.685], [3.59, 0.674, 23.748], [5.677, 0.646, 19.819], [8.829, 7.675, 23.751], [1.144, 4.174, 23.708], [6.389, 7.684, 23.681], [9.159, 2.42, 21.936], [3.165, 9.896, 13.331], [6.491, 9.254, 19.597], [3.773, 7.565, 18.586], [2.861, 2.901, 18.404], [0.275, 4.213, 19.944], [5.618, 8.56, 17.691], [6.431, 9.434, 21.727], [2.441, 5.924, 23.331], [0.092, 9.344, 18.075], [1.313, 6.082, 19.674], [9.319, 3.923, 18.448], [10.277, 0.672, 22.231], [9.459, 0.618, 17.967], [7.682, 9.426, 23.316], [2.46, 7.75, 20.099], [1.186, 9.426, 21.75], [4.022, 7.036, 16.396], [5.467, 2.903, 17.786], [2.441, 2.423, 23.331], [3.101, 5.68, 18.878], [10.274, 4.172, 22.234], [7.709, 7.645, 19.906], [7.682, 5.925, 23.318], [2.441, 9.425, 23.332], [9.158, 9.423, 21.934], [10.457, 7.641, 20.128], [2.735, 9.103, 17.97], [6.434, 2.424, 21.728], [1.466, 2.223, 19.624], [4.286, 4.434, 15.594], [8.116, 2.196, 18.325], [7.682, 2.422, 23.317], [3.589, 7.674, 23.747], [5.02, 4.177, 22.212], [3.967, 4.337, 17.564], [6.818, 5.784, 19.674], [1.186, 2.419, 21.749], [3.905, 2.426, 21.932], [9.205, 7.759, 18.471], [2.817, 5.739, 14.803], [6.637, 7.22, 15.511], [5.019, 7.678, 22.21], [5.022, 0.677, 22.211], [2.685, 7.708, 14.069], [1.145, 7.676, 23.708], [8.828, 4.172, 23.749], [8.461, 5.828, 18.413], [10.275, 7.675, 22.233], [7.838, 4.059, 19.962], [10.512, 0.636, 20.067], [9.676, 0.57, 16.094], [1.146, 0.676, 23.708], [8.832, 0.671, 23.75], [0.206, 2.293, 18.065], [9.159, 5.924, 21.939], [3.588, 4.176, 23.746], [5.163, 7.7, 20.082], [8.338, 8.311, 14.278], [8.702, 7.894, 16.522], [5.696, 5.986, 17.88], [0.752, 5.554, 16.628], [0.874, 6.299, 15.413], [3.26, 8.521, 13.174], [3.926, 8.082, 12.062], [2.585, 0.596, 19.661], [7.714, 8.047, 13.081], [0.541, 8.869, 15.274], [10.14, 4.617, 16.772], [7.902, 7.8, 15.477], [0.26, 2.746, 15.106], [4.069, 0.705, 17.28], [5.618, 3.454, 13.572], [0.56, 6.512, 17.87], [2.064, 4.817, 16.624], [8.068, 9.719, 18.54]]}, "run_times": ["melt and quench of 2 cells with the learned potential PET-MAD, 64 runs (162 atoms): 3,363 to 5,382 s each on 4 vCPUs (AMD EPYC).", "r²SCAN relaxation, 128 runs (162 atoms): 277 to 1,927 s each on 16 vCPUs (AMD EPYC, Intel Xeon).", "HSE06 single point, 4 runs (162 atoms): 402 to 919 s each on 16 vCPUs (AMD EPYC, Intel Xeon)."]}